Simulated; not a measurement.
{"formula": "Ca2NF", "space_group": "Fd-3m", "property": "point defect", "of": {"defect": "interstitial H"}, "method": {"name": "HSE06 supercell at one k-point, with the atoms held where r²SCAN left them after a search in PBEsol, and corrected for its size", "program": "VASP 6.6.1, with our DFT code for the band gap and the permittivities, and pydefect 0.10.1 for the correction", "known_error": "Hydrogen's levels were 0.09 eV from measured ones on average in eight semiconductors."}, "notes": ["Charges from +1 to −1 were calculated, in a supercell of 64 atoms whose images lie 9.9 Å apart. There, at one mean-value k-point, away from Γ, VASP relaxed twelve defect structures with PBEsol, and then, with r²SCAN, the best at each charge that the defect held. A relaxation stops, often at its first step in the second functional, once it is predicted to gain under 4 meV more in the first or 8 meV in the second, and that gain is counted. One that runs out of steps may have up to 50 meV left. The size correction (after Kumagai and Oba) uses a static permittivity of 17.0.", "Only its likeliest places were calculated, so a lower one may have been missed. Only the nearest neighbours are listed, so longer bonds may be left out.", "The remaining notes are on the crystal's structure and ground state.", "The gap in r²SCAN is typically 20 to 30% too narrow, by our tests."], "caution": "Some of these results are doubtful; see the notes after them.", "structure": {"origin_choice": 2, "cell": {"a": 9.93}, "sites": [["Ca", "32e", 0.2396, 0.2396, 0.2396], ["N", "16c", 0, 0, 0], ["F", "16d", 0.5, 0.5, 0.5]], "relaxed_in": "r²SCAN", "starting_structure": "a calculated one from the Open Quantum Materials Database"}, "values": {"host_band_gap_eV": 3.0, "stable_charges": [1, -1], "transition_levels": [{"charges": "+1/-1", "above_valence_band_eV": 1.41, "below_conduction_band_eV": 1.58}]}, "ground_state": {"method": "r²SCAN", "program": "our DFT code", "energy_above_hull_meV_per_atom": 0, "magnetic_order": "none"}, "notes_on_the_results": {"notes": ["VASP then ran HSE06 on four of the defect's structures and on the perfect cell, with the atoms held. Those are the states that were stable in r²SCAN or might become so, and the hybrid hasn't tested any other charge. The valence-band top is the perfect cell's highest level, moved by r²SCAN's step from its k-point to the true top, and the gap of 3.0 eV is HSE06's by our DFT code.", "As the Fermi level rises through the gap, the defect's charge goes from +1 to −1. (+1/−1) lies 1.41 eV above the valence-band top and 1.58 eV below the conduction-band bottom. It takes more than one electron at once (negative U), and there the charge 0 lies 0.97 eV higher.", "Counting from the valence-band top, the study from r²SCAN's energies, in the same gap, has (+1/−1) at 1.35 eV.", "At a charge of +1, it has 1 N at 1.01 Å. At a charge of −1, it has 4 Ca at 2.31 Å and 4 F at 2.73 to 2.75 Å.", "HSE06 often makes so wide a gap too narrow, by a few tenths of an eV or, in the widest, by over 2 eV, so levels may lie further from one edge or both than is given, and one just inside the true gap may be missed.", "Another form of this crystal is 4 meV per atom lower, so this one may be unstable to a distortion that this supercell can't hold."]}, "run_times": {"this_property": ["Our DFT code, r²SCAN single point (16 atoms, 4×4×4 k-mesh): 9 s on 4 vCPUs (AMD EPYC).", "Our DFT code, HSE06 single point (16 atoms, 4×4×4 k-mesh): 20 s on 16 vCPUs (AMD EPYC).", "Our DFT code, r²SCAN single point with band energies (16 atoms, 4×4×4 k-mesh, bands at 4 k-points): 9 s on 4 vCPUs (AMD EPYC).", "Our DFT code, r²SCAN DFPT Γ-point phonons, permittivity and Born charges with their ground state (16 atoms, 4×4×4 k-mesh, further k-points of its own for the field's response): 19 s on 16 vCPUs (AMD EPYC).", "pydefect, finite-size charge corrections, 18 runs: 2 to 3 s each on 4 vCPUs, summing to 39 s.", "Its runs, timed or not, include those on the perfect crystal, and the semilocal search for the defect's structures."]}}